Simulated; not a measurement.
{"formula": "C14H15NO7", "space_group": "P2_1", "property": "orbital make-up of the electronic states", "method": {"name": "r²SCAN+rVV10, with Löwdin's projections of the states", "program": "our DFT code", "known_error": "In our tests on 61 crystals, our DFT code and VASP agreed within 0.05 eV on a centre and 1 point on a share nine times in ten, but another choice of orbitals often changes a share by 10 to 60% of itself, and typically moves a centre by 0.1 eV, or by 0.3 for an early metal's d and 0.7 for a metal's p."}, "notes": ["Our DFT code projects the states on free atoms' orbitals, made orthogonal by Löwdin's method, and our own script averages over energy, so counts and shares are approximate.", "A shell's centre is the mean energy of the middle 80% of its filled states, over all its element's atoms, and its marks are the means around their 10% and 90% points. Its count includes its share of the bonds, so a formally empty shell has one too.", "Energies are from the valence-band top, and states are counted down to −12 eV. A shell may have gaps between its marks, so its centre is a mean and needn't be a level. Weight in a distant band can pull a mark far out, and the centre too.", "The shares of the highest filled and the lowest empty state are means over any states that are degenerate with them. Those within 0.3 eV can differ, since a flatter band nearby can outweigh that state.", "The rest of the states lies in shells that aren't named, such as most elements' outer s, or in no orbital, as between the atoms.", "The remaining notes are on the crystal's structure and ground state.", "In a crystal of molecules, the gap in r²SCAN+rVV10 was typically 35 to 45% narrower than by G₀W₀ in our tests."], "caution": "Some of these results are doubtful; see the notes after them.", "structure": {"cell": {"a": 4.679, "b": 12.452, "c": 10.842, "beta": 95.41}, "sites": [["C", "2a", 0.0225, 0, 0.0715], ["C", "2a", 0.0201, 0.6889, 0.8696], ["C", "2a", 0.0657, 0.605, 0.3261], ["C", "2a", 0.1137, 0.0874, 0.1462], ["C", "2a", 0.2061, 0.509, 0.0205], ["C", "2a", 0.2419, 0.6962, 0.9609], ["C", "2a", 0.2854, 0.4292, 0.4024], ["C", "2a", 0.3425, 0.0744, 0.2451], ["C", "2a", 0.3346, 0.6085, 0.0339], ["C", "2a", 0.3395, 0.5477, 0.3725], ["C", "2a", 0.3322, 0.4823, 0.6304], ["C", "2a", 0.3598, 0.5992, 0.5877], ["C", "2a", 0.4108, 0.2519, 0.898], ["C", "2a", 0.4014, 0.3993, 0.535], ["H", "2a", 0.0485, 0.257, 0.1879], ["H", "2a", -0.0089, 0.7576, 0.3358], ["H", "2a", 0.0297, 0.061, 0.7552], ["H", "2a", 0.0873, 0.1025, 0.6038], ["H", "2a", 0.0524, 0.413, 0.3936], ["H", "2a", 0.1345, 0.9243, 0.0845], ["H", "2a", 0.1227, 0.4657, 0.6632], ["H", "2a", 0.1541, 0.6421, 0.5777], ["H", "2a", 0.1885, 0.2713, 0.9099], ["H", "2a", 0.2805, 0.4419, 0.0787], ["H", "2a", 0.3988, 0.2905, 0.3258], ["H", "2a", 0.3642, 0.893, 0.4628], ["H", "2a", 0.4122, 0.2394, 0.5568], ["H", "2a", 0.4876, 0.5496, 0.3009], ["H", "2a", 0.4878, 0.2894, 0.8164], ["O", "2a", 0.124, 0.7131, 0.2944], ["O", "2a", 0.2836, 0.2997, 0.569], ["O", "2a", 0.4216, 0.3687, 0.3145], ["O", "2a", 0.4092, 0.7831, 0.993], ["O", "2a", 0.4375, 0.1372, 0.8871], ["O", "2a", 0.456, 0.9751, 0.2626], ["O", "2a", 0.5079, 0.1037, 0.5255], ["N", "2a", 0.4402, 0.1486, 0.3204]], "relaxed_in": "r²SCAN+rVV10", "starting_structure": "a measured one from the Crystallography Open Database"}, "values": {"filled_shells": {"C 2p": {"electrons_per_atom": 2.5, "centre_eV": -5.87, "lower_mark_eV": -10.0, "upper_mark_eV": -1.8}, "H 1s": {"electrons_per_atom": 0.6, "centre_eV": -6.05, "lower_mark_eV": -10.1, "upper_mark_eV": -2.3}, "O 2p": {"electrons_per_atom": 4.5, "centre_eV": -4.65, "lower_mark_eV": -9.2, "upper_mark_eV": -1.3}, "N 2p": {"electrons_per_atom": 3.7, "centre_eV": -3.83, "lower_mark_eV": -9.3, "upper_mark_eV": -1.2}}, "shares_within_0.3_eV_of_the_valence_band_top_percent": {"C 2p": 52, "O 2p": 36, "H 1s": 6, "N 2p": 5, "the rest": 2}, "shares_within_0.3_eV_of_the_conduction_band_bottom_percent": {"C 2p": 71, "N 2p": 14, "O 2p": 9, "H 1s": 1, "the rest": 5}, "shares_of_the_highest_filled_state_percent": {"C 2p": 55, "O 2p": 34, "H 1s": 5, "N 2p": 4, "the rest": 2}, "shares_of_the_lowest_empty_state_percent": {"C 2p": 71, "N 2p": 14, "O 2p": 9, "H 1s": 1, "the rest": 5}}, "ground_state": {"method": "r²SCAN+rVV10", "program": "our DFT code", "energy_above_hull_meV_per_atom": 275, "magnetic_order": "none"}, "notes_on_the_results": {"notes": ["What a shell has below the lowest energy that is counted, as in the 2s bands of N, O and F, is left out, so its count can be short. That limit may run through a band here, so the marks and centres of H 1s may depend on it.", "The remaining notes are on the crystal's structure and ground state.", "Its volume ends 5% smaller than in the measured structure from which it began. The calculation leaves out thermal and zero-point expansion."]}, "run_times": {"this_property": ["Our DFT code, r²SCAN+rVV10 single point with density of states (74 atoms, 54 k-points, 360-point k-mesh for the density of states): 3.0 min on 16 vCPUs (AMD EPYC)."]}}